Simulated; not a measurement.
{"formula": "RhIrP", "space_group": "F-43m", "property": "plasma frequency and Fermi velocity", "method": {"name": "r²SCAN", "program": "The DFT code and BoltzTraP2 26.3.1", "known_error": "In our tests on 28 metals, its plasma frequencies missed the measured ones by 13% in the median and were mostly too high, most of all in the magnets Fe and FeSn, at 1.7 and 2.6 times the measured."}, "notes": ["BoltzTraP2 interpolated the bands from 165 irreducible k-points. The sums over the Fermi surface are at 300 K, without spin–orbit coupling. The plasma frequency is Drude's, unscreened. All electrons are taken to have one mean free path λ, which isn't calculated. Correlations that make electrons heavier are left out."], "structure": {"cell": {"a": 5.526}, "sites": [["Rh", "4a", 0, 0, 0], ["Ir", "4b", 0.5, 0.5, 0.5], ["P", "4c", 0.25, 0.25, 0.25]], "relaxed_in": "r²SCAN", "starting_structure": "a calculated one from the Alexandria database"}, "values": {"plasma_frequency_eV": 7.46, "rms_fermi_velocity_1e5_m_per_s": 10.5, "resistivity_times_mean_free_path_1e-16_ohm_m2": 9.33}, "ground_state": {"method": "r²SCAN", "program": "dft", "energy_above_hull_meV_per_atom": 0, "magnetic_order": "none"}, "notes_on_the_results": {"notes": ["On their own k-mesh, these sums have 0.27 states per eV and atom at the Fermi level."]}, "run_times": {"this_property": ["r²SCAN single point with band energies, 3 runs (3 atoms, 1,024 k-points): from 6 s (bands at 72 k-points) to 12 s (bands at 320 k-points) on 4 vCPUs (AMD EPYC), summing to 25 s.", "BoltzTraP2, band interpolation and Boltzmann transport, 2 runs (3 atoms, 3 bands): 9 s (72 irreducible k-points) and 13 s (165 irreducible k-points) on 4 vCPUs (Intel Xeon).", "Together these used 3.1 vCPU-minutes."]}}